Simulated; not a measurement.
{"formula": "CsLiSO4", "space_group": "Pnma", "property": "point defect", "of": {"defect": "Ba on Cs's site"}, "method": {"name": "r²SCAN supercell at one k-point, searched from several starting structures in PBEsol, corrected for its size, and set against HSE06's band edges", "program": "VASP 6.6.1, with our DFT code for the band edges and the permittivity, and pydefect 0.10.1 for the correction"}, "notes": ["Only the nearest neighbours are listed, so longer bonds may be left out.", "The remaining notes are on the crystal's structure and ground state.", "The gap in r²SCAN is typically 20 to 30% too narrow, by our tests."], "caution": "Some of these results are doubtful; see the notes after them.", "values": {"stable_charges": null, "transition_levels": null, "formation_energy_with_fermi_level_at_valence_band_top_eV": null, "formation_energy_with_fermi_level_in_mid_gap_eV": null}, "structure": {"cell": {"a": 8.659, "b": 5.456, "c": 9.567}, "sites": [["Cs", "4c", 0.0034, 0.25, 0.2184], ["Li", "4c", 0.3204, 0.25, 0.9171], ["S", "4c", 0.2091, 0.25, 0.5798], ["O", "4c", 0.0391, 0.25, 0.5783], ["O", "4c", 0.2653, 0.25, 0.7255], ["O", "8d", 0.2316, 0.5291, 0.0071]], "relaxed_in": "r²SCAN", "starting_structure": "a measured one from the Crystallography Open Database"}, "ground_state": {"method": "r²SCAN", "program": "our DFT code", "energy_above_hull_meV_per_atom": 0, "magnetic_order": "none"}, "notes_on_the_results": {"notes": ["The perfect crystal gains by a distortion that a defect or a carrier set off in another calculation, so it is probably unstable at 0 K, and these numbers are for the undistorted form.", "Charges from +1 to −1 were calculated, in a supercell of 56 atoms whose images lie 10.2 Å apart. There, at one mean-value k-point, away from Γ, VASP relaxed eleven defect structures with PBEsol, and then, with r²SCAN, the best at each charge that the defect held. A relaxation stops, often at its first step in the second functional, once it is predicted to gain under 4 meV more in the first or 8 meV in the second, and that gain is counted. One that runs out of steps may have up to 50 meV left. The size correction (after Kumagai and Oba) uses a static permittivity taken as 6.2 to 8.7 by axis. In our DFT code's perturbation theory with r²SCAN a polar vibration is imaginary, at 39i cm⁻¹, so the crystal has no static permittivity of its own, and that vibration is taken as real and very soft.", "The band edges are HSE06's, by our DFT code, 7.1 eV apart. Aligned by the mean electrostatic potential, HSE06's valence-band top lies 0.84 eV below r²SCAN's, and its conduction-band bottom 0.18 eV above r²SCAN's, whose gap is 6.11 eV with the supercell's settings. Unless it is said below, a deep level stays put while those edges move, so its depth changes by that edge's shift.", "The defect's levels aren't settled, since at a charge of +1 the whole cell rearranged. Started from the same rearrangement, the perfect supercell gains nothing that matters in PBEsol, so the rearrangement is the defect's own, and reaches too far for this cell.", "The study goes on without counting those runs of the defect, so none of the numbers below is settled. That leaves no calculated state at a charge of +1, though one there may be stable. It may lie far lower, so any formation energy below may be far too high, and any charge beyond those that were calculated is a guess. The states that are counted give no level in the gap.", "At a charge of 0, with one unpaired electron and 70% of the atoms' spin on one Ba, it has 10 O at 2.89 to 3.77 Å, 2 Li at 3.52 Å and 4 S at 3.81 to 3.96 Å, where Cs had 15 O at 3.20 to 3.84 Å, 3 Li at 3.66 to 3.83 Å and 4 S at 3.82 to 3.89 Å (of which 1 Li is now 4.05 Å away and 5 O are now 3.67 to 4.19 Å away).", "Formation energy, not settled: 3.39 eV with the Fermi level in mid-gap (3.39 eV at the valence-band top and 3.39 eV at the conduction-band bottom), under the conditions of growth that favour the defect most, with chemical potentials, counted from the elements at 0 K, of −3.67 eV for Ba and −1.63 eV for Cs, in equilibrium with solid BaS from the Materials Project, solid Li₂O from the Materials Project and solid BaSO₄ from the Materials Project.", "At a charge of +1 at least one starting structure didn't settle, or rearranged the whole cell, and is left out.", "These further numbers aren't settled. A state at a charge of +1 isn't counted, since the whole cell rearranged. If it is counted, then by r²SCAN's own states, at +1, 0 and −1, (+1/0) lies 0.84 eV below the conduction-band bottom. The formation energy in mid-gap is then 0.67 eV, under the conditions of growth that favour the defect most.", "Another form of this crystal is 1 meV per atom lower, so this one may be unstable to a distortion that this supercell can't hold."], "on_the_method": {"known_error": "Twenty donors' levels were 0.15 eV from measured ones on average, but the seven deeper than 0.1 eV were 0.4 off and the worst 1.4; formation energies were 0.5 eV off for Schottky and Frenkel pairs, nearly all in halides, and a like calculation of neutral oxygen vacancies was 0.8 eV off."}}, "run_times": {"this_property": ["Our DFT code, r²SCAN single point (28 atoms, 24 k-points): 15 s on 4 vCPUs (AMD EPYC).", "Our DFT code, HSE06 single point (28 atoms, 18 k-points): 75 s on 16 vCPUs (AMD EPYC).", "Our DFT code, r²SCAN single point with band energies (28 atoms, 54 k-points, bands at 4 k-points): 20 s on 4 vCPUs (AMD EPYC).", "Our DFT code, r²SCAN DFPT Γ-point phonons, permittivity and Born charges with their ground state (28 atoms, 24 k-points, further k-points of its own for the field's response): 76 s on 16 vCPUs (AMD EPYC).", "pydefect, finite-size charge corrections, 11 runs: 2 to 3 s each on 4 vCPUs (AMD EPYC), summing to 29 s.", "Its runs, timed or not, include those on the perfect crystal, and any on an element, but not those behind its hull of competing phases."]}}